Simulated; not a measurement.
{"formula": "SrAg", "space_group": "Cmcm", "property": "relaxed structure and formation energy", "method": {"name": "r²SCAN", "program": "dft", "known_error": "On alloys and other crystals with few anions or none in our tests, it missed measured formation enthalpies by 0.05 eV per atom and volumes by 1.5% on average. Its competing phases and elements may have used any of our builds. Put on one zero, their energies agreed within 0.13 meV per atom in nine of ten, but about one magnetic run in fifty ended in another state."}, "notes": ["A learned potential took the relaxation's first steps, and DFT finished it. No distortion of lower symmetry was looked for, except any that an order of spins or orbitals brings, so the crystal may be unstable against one.", "The hull is built from a list of measured and predicted phases of these elements, in the same method. Most of those were relaxed by a learned potential and then loosely by DFT, which in a few left the potential's cell as it was.", "In our tests the cohesive energies of 22 transition metals missed by 0.4 eV per atom on average, and a compound carries its elements' errors in proportion.", "The states at the Fermi level are averaged over about 0.1 eV.", "The formation energy is relative to fcc Sr (ferromagnetic in r²SCAN, unlike the real metal; the moments lower that metal by about 8 meV per Sr atom) and fcc Ag."], "values": {"formation_energy_eV_per_atom": -0.289, "energy_above_hull_meV_per_atom": 0, "cohesive_energy_eV_per_atom": 2.62, "band_gap_eV": 0.0, "states_at_fermi_level_per_eV_per_atom": 0.61, "unenhanced_sommerfeld_coefficient_mJ_per_K2_per_mol_of_atoms": 1.44, "density_g_per_cm3": 5.13, "volume_Å3_per_atom": 31.65, "magnetic_order": "none", "dimensions_of_bonding": 3, "is_polar": false, "nearest_neighbours_Å": {"Ag–Ag": 2.89, "Sr–Ag": 3.33}, "neighbours": {"Sr": "7 Ag (2 at 3.33, 4 at 3.37 and 1 at 3.47 Å) and 6 Sr (2 at 4.10 and 4 at 4.19 Å)", "Ag": "2 Ag at 2.89 Å (111° apart) and 7 Sr (2 at 3.33, 4 at 3.37 and 1 at 3.47 Å)"}, "lowest_mixture_of_other_formulas": [{"formula": "Sr3Ag2", "space_group": "R-3", "share_of_atoms": 0.625, "formation_energy_eV_per_atom": -0.236, "structure_is_from": "the Materials Project"}, {"formula": "SrAg2", "space_group": "Imma", "share_of_atoms": 0.375, "formation_energy_eV_per_atom": -0.287, "structure_is_from": "the Materials Project"}], "energy_above_that_mixture_meV_per_atom": -34}, "measured": ["Measured on SrAg (orthorhombic, Pnma): density 5.13 g/cm³ (X-ray diffraction).", "Measured on SrAg (Pnma): volume 31.64 Å³/atom (diffraction).", "Measured on SrAg (Pnma): volume 31.59 Å³/atom (diffraction)."], "structure": {"cell": {"a": 4.459, "b": 11.905, "c": 4.769}, "sites": [["Sr", "4c", 0, 0.1399, 0.25], ["Ag", "4c", 0, 0.4317, 0.25]], "relaxed_in": "r²SCAN", "before_relaxation": {"source": "a guess, made by putting other elements into another crystal's structure, and relaxing or resizing it with learned potentials", "space_group": "Cmcm", "cell": {"a": 4.452, "b": 11.892, "c": 4.747}, "sites": [["Sr", "4c", 0, 0.1403, 0.25], ["Ag", "4c", 0, 0.4307, 0.25]]}}, "notes_on_the_results": {"notes": ["Another structure of this formula, a measured one (COD 1509551) in space group Pnma, lies 1 meV per atom below the crystal, which counts as a tie, and has nearly the same volume.", "The relaxed crystal is itself among the listed phases, one built by analogy with a form of CaAg.", "No lower state came from starting with parallel or opposed spins."]}, "run_times": {"relaxation_and_ground_state": ["The learned potential PET-MAD, first guess at the structure, which DFT may not use (4 atoms): 15 s on 4 vCPUs (AMD EPYC).", "r²SCAN single point, 9 runs: from 5 s (4 atoms, 270 k-points, light settings) to 20 s (8 atoms, 144 k-points, spin-polarised, light settings) on 4 vCPUs (AMD EPYC), summing to 98 s.", "r²SCAN single point, 2 runs (8 atoms, 144 k-points, spin-polarised, light settings): 9 to 10 s each on 16 vCPUs.", "r²SCAN relaxation (4 atoms, 320 k-points, 4 steps): 8 s on 4 vCPUs (AMD EPYC).", "r²SCAN relaxation (4 atoms, 1,600 k-points, 5 steps): 28 s on 16 vCPUs (Intel Xeon).", "r²SCAN single point with band energies (4 atoms, 420 k-points, bands at 268 k-points): 17 s on 4 vCPUs (Intel Xeon).", "Together these used 22 vCPU-minutes."]}}